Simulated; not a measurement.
{"material": "amorphous Ge₂₇Se₅₆Te₁₇", "family": "infrared chalcogenide glasses", "design": {"base": "Se", "second": "Ge", "second_percent": 27, "third": "Te", "third_percent": 17, "fourth": null, "fourth_percent": 0}, "nominal_atomic_percent": {"Ge": 27.0, "Se": 56.0, "Te": 17.0}, "method": "One cell of this glass, which learned potentials quenched from the melt and DFT then relaxed. One cell's values scatter about the glass's. The melts were cooled under a load, which was chosen to bring six trial glasses near their measured densities. So fast a quench leaves more disorder than a real glass has, and the composition may really crystallise or unmix. VASP then calculated the cells in r²SCAN+rVV10 at one k-point, without spin. A cell counts as relaxed if no force is over 0.15 eV/Å. A learned potential proposes how the ions follow a strain or a field, and directions in which it slides are pinned. That can leave one cell's modulus a fifth too high. The moduli are Voigt's averages, an upper bound. Neighbours are counted within 0.4 Å of the sum of their covalent radii but not across four-membered rings, and their means are over the atoms. The mean bond length averages each kind of bond's median. The formation energy is from the elements' crystals and molecules, whose runs had their own cutoff and k-meshes, with no correction. The electrons' responses are plain r²SCAN's. The spectrum is of independent electrons on a finer mesh, with the empty bands raised by HSE06's shift. Tauc's line is fitted where α is 100,000 to 400,000 per cm. The index is at 1550 nm, from that spectrum alone. The index leaves out the defects' absorption, below the Tauc gap or under 0.25 eV in r²SCAN. A nearly gapless cell's index can be a fifth from the others'.", "check_against_measurements": {"summary": "Against measurements on chalcogenide films and glasses, this method's mean error, and its root-mean-square error in a change, were: density 3% low and 4% (32 cases, and 1 with no value); Young's modulus 14% low and 20% (32 cases); index 7% high and 11% (18 cases); dielectric constant κ 4% high and 24% (8 cases, and 2 with no value); Tauc gap 22% low and 29% (27 cases). Over amorphous materials of all sorts, they were 1% high and 2% for 50 bond lengths, and 1% high and 13% for 53 coordination numbers. Between like materials the Tauc gap did no better than predicting no change. There were too few cases to judge dielectric constant κ. No formation energy or thermal conductivity was compared.", "properties": {"density": {"bar": "met", "least_change_taken_as_resolved": "10%"}, "Young's modulus": {"bar": "missed, with an error in a change of 20%, against a bar of 13% and 44% for predicting no change", "least_change_taken_as_resolved": "22%"}, "refractive index": {"bar": "missed, with an error in a change of 11%, against a bar of 3.5% and 22% for predicting no change", "least_change_taken_as_resolved": "13%"}, "mean bond length": {"bar": "missed, with an error in a change of 2.7% among films, against a bar of 2% and 22% for predicting no change", "least_change_taken_as_resolved": "4%"}, "mean coordination number": {"bar": "missed, with an error in a change of 13% (15% among films), against a bar of 10% and 69% for predicting no change", "least_change_taken_as_resolved": "17%"}}, "failed": {"Tauc gap, between like materials": "an error in a change of 29%, against a bar of 9% and 24% for predicting no change"}}, "atoms_in_the_cell": {"Ge": 27, "Se": 56, "Te": 17}, "density_g_per_cm3": 4.421, "youngs_modulus_gpa": 16.039, "mean_coordination": 2.54, "mean_bond_length_angstrom": 2.437, "formation_energy_ev_per_atom": -0.14, "static_dielectric_constant": 9.45, "refractive_index": 2.647, "tauc_gap_ev": 1.405, "bulk_modulus_gpa": 13.602, "shear_modulus_gpa": 6.153, "electronic_dielectric_constant": 6.87, "hse06_gap_between_levels_at_gamma_ev": 1.605, "failures": [], "structure_from_the_learned_potential": {"cubic_cell_side_angstrom": 14.787, "positions_angstrom": {"Ge": [[0.916, 1.507, 2.222], [11.454, 8.367, 7.438], [2.647, 5.701, 10.154], [9.899, 9.172, 10.591], [12.563, 8.244, 1.279], [10.84, 2.158, 8.946], [7.004, 7.714, 1.259], [6.61, 13.087, 0.418], [7.25, 1.685, 9.096], [2.115, 2.046, 13.65], [7.225, 10.493, 11.174], [14.645, 7.405, 8.744], [14.068, 1.112, 7.612], [12.68, 1.794, 1.569], [4.611, 11.537, 12.409], [3.763, 6.651, 3.72], [9.637, 1.206, 3.368], [4.472, 3.587, 12.375], [8.035, 4.646, 10.897], [8.859, 3.121, 6.15], [1.073, 8.932, 1.966], [9.474, 0.47, 0.499], [6.313, 5.004, 4.258], [3.091, 3.277, 4.83], [11.285, 6.002, 10.036], [1.57, 2.975, 8.168], [2.368, 9.298, 10.459]], "Se": [[4.911, 4.891, 10.404], [13.93, 8.419, 3.233], [2.304, 11.131, 11.998], [6.004, 3.583, 14.264], [8.917, 7.907, 2.658], [11.534, 2.593, 3.499], [3.623, 3.502, 7.124], [7.301, 3.718, 7.814], [1.394, 3.715, 10.417], [14.432, 3.427, 1.551], [7.227, 2.357, 11.341], [5.317, 2.879, 4.028], [5.862, 9.74, 1.655], [4.421, 12.884, 14.327], [8.123, 2.027, 1.701], [7.83, 8.993, 9.433], [8.66, 4.892, 4.522], [1.948, 6.529, 8.019], [13.576, 7.653, 6.668], [9.254, 0.407, 8.892], [10.052, 6.574, 8.1], [0.122, 9.584, 9.721], [10.397, 9.101, 5.47], [14.681, 1.548, 13.047], [2.833, 1.141, 0.924], [9.37, 10.863, 12.135], [2.524, 4.387, 13.581], [10.525, 3.803, 10.797], [1.422, 0.625, 8.487], [3.811, 1.314, 12.139], [6.672, 12.092, 7.073], [6.077, 12.53, 10.812], [13.619, 5.701, 10.09], [11.35, 1.613, 14.354], [3.076, 8.85, 3.324], [14.403, 3.351, 6.864], [2.335, 7.335, 11.828], [7.717, 11.021, 0.836], [12.829, 1.148, 9.658], [13.991, 14.656, 2.026], [8.154, 14.143, 13.682], [5.504, 5.881, 2.054], [1.795, 1.338, 4.465], [1.431, 7.173, 0.442], [10.538, 7.273, 11.893], [5.599, 9.393, 12.523], [8.49, 0.906, 5.386], [1.997, 5.101, 3.736], [13.383, 14.256, 6.037], [5.249, 0.475, 8.904], [1.893, 12.566, 7.243], [7.285, 7.193, 13.737], [11.124, 3.296, 6.893], [11.659, 9.944, 9.194], [5.213, 6.615, 5.607], [10.209, 13.921, 2.338]], "Te": [[13.897, 7.041, 14.144], [4.275, 9.621, 8.711], [1.241, 11.323, 0.958], [8.187, 4.776, 13.774], [12.879, 12.829, 11.848], [2.69, 10.226, 6.574], [5.072, 14.036, 6.627], [0.57, 13.956, 12.269], [11.68, 10.542, 0.479], [13.253, 10.344, 12.959], [8.056, 12.177, 4.878], [10.569, 11.656, 5.724], [4.553, 12.308, 3.695], [1.797, 12.508, 3.36], [5.951, 14.448, 2.556], [14.107, 12.302, 7.531], [10.742, 6.427, 1.68]]}}, "structure_relaxed_by_dft": {"cubic_cell_side_angstrom": 14.755, "positions_angstrom": {"Ge": [[0.959, 1.545, 2.291], [11.426, 8.262, 7.372], [2.687, 5.724, 10.209], [9.854, 9.079, 10.507], [12.304, 8.497, 1.426], [10.922, 2.086, 9.031], [6.536, 7.675, 1.031], [6.647, 13.066, 0.467], [7.351, 1.64, 9.24], [2.156, 2.038, 13.69], [7.156, 10.351, 11.214], [14.638, 7.353, 8.789], [14.108, 1.212, 7.602], [12.684, 1.779, 1.577], [4.542, 11.537, 12.422], [3.787, 6.643, 3.402], [9.632, 1.294, 3.399], [4.487, 3.692, 12.444], [8.094, 4.571, 10.915], [8.932, 3.113, 6.231], [0.989, 8.927, 2.063], [9.512, 0.45, 0.509], [6.708, 4.886, 3.352], [3.277, 3.287, 4.693], [11.351, 5.894, 10.029], [1.73, 3.058, 8.057], [2.301, 9.261, 10.518]], "Se": [[5.007, 5.046, 10.537], [13.738, 8.622, 3.325], [2.227, 11.158, 11.989], [6.053, 3.622, 14.293], [8.377, 7.557, 2.618], [11.504, 2.735, 3.397], [3.761, 3.597, 7.019], [7.434, 3.664, 7.99], [1.566, 3.653, 10.36], [14.425, 3.422, 1.52], [7.306, 2.294, 11.498], [5.427, 2.759, 3.981], [5.635, 9.795, 1.551], [4.436, 12.904, 14.323], [8.143, 2.048, 1.659], [7.732, 8.794, 9.489], [8.889, 4.869, 4.759], [2.024, 6.575, 8.067], [13.591, 7.592, 6.695], [9.332, 0.336, 9.017], [10.08, 6.445, 8.111], [0.034, 9.518, 9.803], [10.46, 8.739, 5.264], [14.707, 1.566, 13.023], [2.879, 1.15, 0.99], [9.32, 10.698, 12.136], [2.495, 4.396, 13.613], [10.586, 3.74, 10.886], [1.531, 0.702, 8.38], [3.951, 1.38, 12.239], [6.566, 11.884, 7.227], [6.11, 12.447, 10.85], [13.674, 5.562, 10.067], [11.398, 1.533, 14.294], [2.849, 8.824, 3.555], [14.462, 3.464, 6.877], [2.223, 7.295, 11.91], [7.647, 10.958, 1.033], [12.949, 1.151, 9.717], [14.013, 14.634, 2.091], [8.254, 14.009, 13.674], [4.619, 6.242, 1.196], [1.801, 1.408, 4.517], [1.186, 7.133, 0.522], [10.61, 7.245, 11.831], [5.438, 9.344, 12.528], [8.52, 0.907, 5.422], [2.044, 5.051, 3.679], [13.371, 14.302, 6.057], [5.336, 0.444, 8.966], [1.898, 12.579, 7.216], [7.318, 7.273, 13.555], [11.203, 3.172, 6.991], [11.469, 9.987, 9.0], [5.557, 6.55, 4.891], [10.218, 13.95, 2.416]], "Te": [[13.566, 7.151, 14.307], [4.187, 9.689, 8.755], [1.258, 11.258, 0.93], [8.196, 4.876, 13.833], [12.933, 12.859, 11.763], [2.606, 10.193, 6.617], [5.252, 14.057, 6.683], [0.648, 14.023, 12.053], [11.639, 10.868, 0.623], [13.077, 10.432, 13.004], [7.579, 11.297, 4.956], [10.301, 11.279, 5.188], [4.541, 12.427, 3.665], [1.778, 12.555, 3.27], [5.966, 14.534, 2.521], [14.093, 12.426, 7.602], [10.508, 6.613, 1.544]]}}, "run_times": ["melt and quench on a learned NEP in LAMMPS, and an anneal on PET-MAD-S 1.6, 6 runs (100 atoms): 883 to 1,049 s each on 4 vCPUs (AMD EPYC).", "r²SCAN+rVV10 relaxation in VASP, 6 runs (100 atoms): 536 to 1,686 s each on 16 vCPUs (AMD EPYC, Intel Xeon).", "r²SCAN response to a field in VASP, 4 runs (100 atoms): 1,197 to 3,983 s each on 16 vCPUs (AMD EPYC, Intel Xeon).", "r²SCAN+rVV10 force constants in VASP, 4 runs (100 atoms): 539 to 850 s each on 16 vCPUs (AMD EPYC, Intel Xeon).", "r²SCAN+rVV10 elastic constants in VASP, 6 runs (100 atoms): 771 to 2,058 s each on 16 vCPUs (AMD EPYC, Intel Xeon).", "HSE06 levels in VASP, 4 runs (100 atoms): 149 to 234 s each on 16 vCPUs (AMD EPYC, Intel Xeon).", "r²SCAN optical spectrum in VASP, 4 runs (100 atoms): 594 to 988 s each on 16 vCPUs (AMD EPYC, Intel Xeon)."]}